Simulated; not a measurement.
{"formula": "Ba2Bi3Sb2", "space_group": "C2/m", "property": "Bader charges", "method": {"name": "r²SCAN+rVV10, with Bader's analysis of the density", "program": "our DFT code", "known_error": "In our tests on over 100 crystals, our DFT code's and VASP's mean charges of an element differed by 0.01 e in the median, and by about 0.3 e at most, in perchlorates, where our DFT code's match a calculation with all the electrons."}, "notes": ["Sites are numbered by element in the order of the structure's list, and are given only where an element's atoms differ by 0.05 e or more.", "A Bader charge is not an oxidation state: in a salt it's usually smaller, and in an alloy it also counts how the atoms share the space.", "Our own script averages the atoms' charges, and gives any maximum of the density on a bond between two like atoms of a non-metal or metalloid to those atoms.", "Electrons between the atoms, as in an electride, count as an atom's unless the density has a maximum there.", "The values leave out spin–orbit coupling."], "structure": {"cell": {"a": 12.408, "b": 5.464, "c": 7.546, "beta": 98.99}, "sites": [["Ba", "4i", 0.3708, 0, 0.2119], ["Bi", "2a", 0, 0, 0], ["Bi", "4i", 0.118, 0, 0.4205], ["Sb", "4i", 0.3349, 0, 0.7298]], "relaxed_in": "r²SCAN+rVV10", "starting_structure": "a calculated one from the Alexandria database"}, "values": {"mean_charges_e": {"Ba": 1.29, "Bi": -0.37, "Sb": -0.74}, "charges_of_unlike_sites_e": {"Bi1": -0.77, "Bi2": -0.17}, "mean_basin_volumes_Å3": {"Ba": 30.2, "Bi": 37.7, "Sb": 39.6}}, "ground_state": {"method": "r²SCAN+rVV10", "program": "our DFT code", "energy_above_hull_meV_per_atom": 104, "magnetic_order": "none"}, "run_times": {"this_property": ["Our DFT code, r²SCAN+rVV10 single point with Bader charges (7 atoms, 384 k-points): 9 s on 16 vCPUs (AMD EPYC)."]}}